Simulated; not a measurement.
{"formula": "NaCa3Mg3FeSi8O24", "space_group": "P2", "property": "electric field gradients and quadrupole couplings", "method": {"name": "r²SCAN+U (U = 2.5 eV on Fe)", "program": "dft", "known_error": "In our tests on 74 crystals, none a known magnet or with a U, 83 quadrupole couplings lay typically 10% from the measured ones, but small ones can be far off, and in four salts with nearly degenerate d orbitals Fe's Mössbauer splittings were mostly 1.6 to 3 times too large."}, "notes": ["The gradients are for atoms at rest. Vzz is the tensor's principal value of largest size. A coupling is the size of eQVzz/h, for the isotope's tabulated quadrupole moment Q (Stone, IAEA, INDC(NDS)-0833, 2021). A site's number counts its element's sites in the structure's order.", "The gradients are those of the magnetic state, whose order, uneven filling of the orbitals or slight distortion can give a site a gradient or an asymmetry that the structure's symmetry forbids. Where it makes a site's atoms differ, the largest is given. An NQR line leaves out the hyperfine field of that order, which would split it.", "The remaining notes are on the crystal's structure and ground state.", "In our tests on oxides, the gap in r²SCAN with a U missed measured ones by 0.5 eV on average, and was about as often too wide as too narrow.", "r²SCAN+U can choose the wrong magnetic order, or give one to a crystal that really has none."], "caution": "Some of these results are doubtful; see the notes after them.", "structure": {"cell": {"a": 5.268, "b": 8.883, "c": 9.68, "beta": 105.13}, "sites": [["Na", "1a", 0, -0.0006, 0], ["Ca", "1b", 0, 0.8972, 0.5], ["Ca", "1c", 0.5, 0.394, 0], ["Ca", "1d", 0.5, 0.495, 0.5], ["Mg", "1a", 0, 0.6047, 0], ["Mg", "1b", 0, 0.2868, 0.5], ["Mg", "1d", 0.5, 0.1058, 0.5], ["Fe", "1c", 0.5, 0.7996, 0], ["Si", "2e", 0.1942, 0.288, 0.2118], ["Si", "2e", 0.1948, 0.605, 0.713], ["Si", "2e", 0.304, 0.1041, 0.7879], ["Si", "2e", 0.3075, 0.7913, 0.2863], ["O", "2e", 0.1019, 0.6809, 0.3488], ["O", "2e", 0.1017, 0.2126, 0.851], ["O", "2e", 0.2048, 0.4474, 0.1378], ["O", "2e", 0.2077, 0.4465, 0.6396], ["O", "2e", 0.2221, 0.1074, 0.6162], ["O", "2e", 0.232, 0.7801, 0.1144], ["O", "2e", 0.2765, 0.2838, 0.3839], ["O", "2e", 0.281, 0.6144, 0.8854], ["O", "2e", 0.2917, 0.9483, 0.3612], ["O", "2e", 0.2992, 0.9421, 0.8604], ["O", "2e", 0.3961, 0.7147, 0.6473], ["O", "2e", 0.4044, 0.1834, 0.1491]], "relaxed_in": "r²SCAN+U (U = 2.5 eV on Fe)", "starting_structure": "a calculated one from the Materials Project"}, "values": {"sites": {"Na": {"Vzz_1e21_V_per_m2": 1.14, "asymmetry": 0.41, "Vzz_axis": "at 88° to its shortest bond (to O)", "isotope": "23Na", "quadrupole_coupling_size_MHz": 2.87, "highest_NQR_line_MHz": 1.48}, "Ca1": {"Vzz_1e21_V_per_m2": 4.16, "asymmetry": 0.63, "isotope": "43Ca", "quadrupole_coupling_size_MHz": 4.1, "highest_NQR_line_MHz": 0.842}, "Ca2": {"Vzz_1e21_V_per_m2": 4.8, "asymmetry": 0.59, "isotope": "43Ca", "quadrupole_coupling_size_MHz": 4.74, "highest_NQR_line_MHz": 0.978}, "Ca3": {"Vzz_1e21_V_per_m2": 4.24, "asymmetry": 0.62, "isotope": "43Ca", "quadrupole_coupling_size_MHz": 4.18, "highest_NQR_line_MHz": 0.861}, "Mg1": {"Vzz_1e21_V_per_m2": -0.183, "asymmetry": 0.86, "isotope": "25Mg", "quadrupole_coupling_size_MHz": 0.883, "highest_NQR_line_MHz": 0.239}, "Mg2": {"Vzz_1e21_V_per_m2": -0.49, "asymmetry": 0.78, "isotope": "25Mg", "quadrupole_coupling_size_MHz": 2.36, "highest_NQR_line_MHz": 0.647}, "Mg3": {"Vzz_1e21_V_per_m2": 0.25, "asymmetry": 0.73, "isotope": "25Mg", "quadrupole_coupling_size_MHz": 1.19, "highest_NQR_line_MHz": 0.329}, "Fe": {"Vzz_1e21_V_per_m2": -2.1, "asymmetry": 0.35}, "Si1": {"Vzz_1e21_V_per_m2": -4.16, "asymmetry": 0.45}, "Si2": {"Vzz_1e21_V_per_m2": -4.63, "asymmetry": 0.42}, "Si3": {"Vzz_1e21_V_per_m2": -3.49, "asymmetry": 0.47}, "Si4": {"Vzz_1e21_V_per_m2": -5.11, "asymmetry": 0.4}, "O1": {"Vzz_1e21_V_per_m2": 7.98, "asymmetry": 0.21, "isotope": "17O", "quadrupole_coupling_size_MHz": 4.94, "highest_NQR_line_MHz": 1.47}, "O2": {"Vzz_1e21_V_per_m2": 8.19, "asymmetry": 0.3, "isotope": "17O", "quadrupole_coupling_size_MHz": 5.07, "highest_NQR_line_MHz": 1.49}, "O3": {"Vzz_1e21_V_per_m2": 4.87, "asymmetry": 0.06, "isotope": "17O", "quadrupole_coupling_size_MHz": 3.02, "highest_NQR_line_MHz": 0.904}, "O4": {"Vzz_1e21_V_per_m2": 5.02, "asymmetry": 0.11, "isotope": "17O", "quadrupole_coupling_size_MHz": 3.11, "highest_NQR_line_MHz": 0.93}, "O5": {"Vzz_1e21_V_per_m2": 5.0, "asymmetry": 0.19, "isotope": "17O", "quadrupole_coupling_size_MHz": 3.09, "highest_NQR_line_MHz": 0.921}, "O6": {"Vzz_1e21_V_per_m2": 5.49, "asymmetry": 0.52, "isotope": "17O", "quadrupole_coupling_size_MHz": 3.4, "highest_NQR_line_MHz": 0.972}, "O7": {"Vzz_1e21_V_per_m2": 5.0, "asymmetry": 0.21, "isotope": "17O", "quadrupole_coupling_size_MHz": 3.09, "highest_NQR_line_MHz": 0.92}, "O8": {"Vzz_1e21_V_per_m2": 5.07, "asymmetry": 0.58, "isotope": "17O", "quadrupole_coupling_size_MHz": 3.14, "highest_NQR_line_MHz": 0.889}, "O9": {"Vzz_1e21_V_per_m2": 5.01, "asymmetry": 0.03, "isotope": "17O", "quadrupole_coupling_size_MHz": 3.1, "highest_NQR_line_MHz": 0.93}, "O10": {"Vzz_1e21_V_per_m2": 6.52, "asymmetry": 0.14, "isotope": "17O", "quadrupole_coupling_size_MHz": 4.04, "highest_NQR_line_MHz": 1.21}, "O11": {"Vzz_1e21_V_per_m2": 7.83, "asymmetry": 0.2, "isotope": "17O", "quadrupole_coupling_size_MHz": 4.85, "highest_NQR_line_MHz": 1.44}, "O12": {"Vzz_1e21_V_per_m2": 8.22, "asymmetry": 0.14, "isotope": "17O", "quadrupole_coupling_size_MHz": 5.09, "highest_NQR_line_MHz": 1.52}}}, "ground_state": {"method": "r²SCAN+U", "program": "dft", "energy_above_hull_meV_per_atom": 0, "magnetic_order": "ferromagnetic", "kind_of_order_is_decided_in_this_method": false}, "notes_on_the_results": {"notes": ["Where the asymmetry is near 1, Vzz's sign and axis say little.", "The remaining notes are on the crystal's structure and ground state.", "The magnetic order is undecided, since the lowest states are too close to rank with confidence.", "The gap depends on the order: in r²SCAN+U and on the same k-points, another state, with opposed spins and no net moment, has a gap that is 0.09 eV wider."]}, "run_times": {"this_property": ["r²SCAN+U single point with electric field gradients (40 atoms, 112 k-points, spin-polarised): 2.5 min on 16 vCPUs (Intel Xeon)."]}}